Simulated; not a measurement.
{"formula": "Pd8Zn3P2", "space_group": "Cmmm", "property": "Bader charges", "method": {"name": "r²SCAN, with Bader's analysis of the density", "program": "our DFT code", "known_error": "In our tests on over 100 crystals, our DFT code's and VASP's mean charges of an element differed by 0.01 e in the median, and by about 0.3 e at most, in perchlorates, where our DFT code's match a calculation with all the electrons."}, "notes": ["Sites are numbered by element in the order of the structure's list, and are given only where an element's atoms differ by 0.05 e or more.", "A Bader charge is not an oxidation state: in a salt it's usually smaller, and in an alloy it also counts how the atoms share the space.", "Our own script averages the atoms' charges, and gives any maximum of the density on a bond between two like atoms of a non-metal or metalloid to those atoms.", "Electrons between the atoms, as in an electride, count as an atom's unless the density has a maximum there."], "caution": "The crystal's structure or ground state is in some doubt; see the notes after the results.", "structure": {"cell": {"a": 8.051, "b": 12.482, "c": 3.906}, "sites": [["Pd", "4i", 0, 0.1195, 0], ["Pd", "4i", 0, 0.3456, 0], ["Pd", "8q", 0.2552, 0.1377, 0.5], ["Zn", "2c", 0.5, 0, 0.5], ["Zn", "4g", 0.2621, 0, 0], ["P", "4j", 0, 0.2347, 0.5]], "relaxed_in": "r²SCAN", "starting_structure": "a calculated one from the Alexandria database"}, "values": {"mean_charges_e": {"Pd": -0.17, "Zn": 0.42, "P": 0.03}, "charges_of_unlike_sites_e": {"Pd1": -0.12, "Pd2": -0.2, "Pd3": -0.17}, "mean_basin_volumes_Å3": {"Pd": 17.0, "Zn": 11.7, "P": 12.8}}, "ground_state": {"method": "r²SCAN", "program": "our DFT code", "energy_above_hull_meV_per_atom": 70, "magnetic_order": "none"}, "notes_on_the_results": {"notes": ["The remaining notes are on the crystal's structure and ground state.", "The crystal's relaxation moved far from the starting structure."]}, "run_times": {"this_property": ["Our DFT code, r²SCAN single point with Bader charges (13 atoms, 432 k-points): 12 s on 16 vCPUs (AMD EPYC)."]}}